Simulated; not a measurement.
{"what": "Modifying a surface, as before an etch: added H, on 4H-SiC(0001), with one H on each top Si atom", "coverage": "2 H atoms in the cell, which is 2.0 per nm², or 1/6 for each (1×1) cell of the unreconstructed face", "series": "The coverage changes, through 2, 4, 6, 8 and 12 in the cell.", "method": "Plane-wave PAW DFT in our DFT code, with a smooth cutoff centred on 570 eV, a Γ-centred 3×3 mesh, a dipole correction, and Gaussian smearing of 0.02 eV, extrapolated to zero. Slabs and gases were relaxed in r²SCAN+rVV10. RPBE, rev-vdW-DF2 and HSE06 are single points on the r²SCAN+rVV10 structures and lattice, and of those only rev-vdW-DF2 has dispersion. The cell keeps the untreated lattice, so a modified layer can be strained. Energies have no zero-point, thermal or spin–orbit terms, and none is a barrier. Each slab's energy had a search for lower electronic states, spin-polarised ones included (a lighter one in HSE06). Each gas is the lowest of a few shapes, in each functional's own lowest spin, which needn't be the measured ground state.", "starting_surface": "C₄₈H₂₄Si₄₈, over 98.3 Å². The slab was cut from the bulk crystal, with 4 bilayers and an H-capped back. The lowest bilayer and its H are held. It ends on a hexagonally stacked bilayer, which is one of this polytype's two sorts of terrace.", "search": "Basin hopping with short anneals, on the learned potentials PET-MAD-XS and PET-MAD-S (1.6), which have no spin, tried 5,452 structures, with the added atoms on the surface, in its bonds and beneath it. The lowest structures at a neighbouring coverage (after a further search) were also tried here, first on a learned potential. The surface's own atoms could move, but none was added or lost. A structure didn't count if a molecule had come off (but for a hydride that hydrogen bonds hold), if two like added atoms had bonded, if one lay among the held atoms, or if it stood over 6 Å above the starting top. DFT calculated 2 of them and relaxed 2, with PET-MAD-S choosing the optimiser's steps. The lowest in this cell needn't be the real surface's form, nor one that it can reach.", "known_errors": "This kind's check against measurements passed for structures, and missed for energies and levels. In r²SCAN+rVV10, 25 bond lengths of adatoms on metals, Si and Ge were off by a mean 1.3% (0.03 Å), and the commonest site was right in all 30 layers, though for I on Ni(100) the lowest structure was a rebuilt one, and not the measured overlayer. It overbound H, O, Cl and I on metals by a mean 12% of the bond to the free atom (0.41 eV in 14 cases, against a mark of 8%), and by 28% in the four with a halogen. On those 14, rev-vdW-DF2 erred by 12% and RPBE by 5%. They take the lowest calculated coverage, which can be below the measured one. In r²SCAN+rVV10, eight changes of a work function, ionisation energy or electron affinity were off by a mean 38% (0.51 eV, against a mark of 25%), and 11 of 12 measured signs were right. The largest error was 87% (2.6 eV), for O on diamond, where the search found a rebuilt layer that the real surface needn't have. No binding energy was checked on a semiconductor. Against nine measured enthalpies of reactions among main-group gases, the bare electronic energies were off by a mean 2% (0.16 eV) in r²SCAN+rVV10, 8% in RPBE, 5% in rev-vdW-DF2 and 2% in HSE06. Against four of tungsten's fluorides, which also lack spin–orbit coupling, r²SCAN+rVV10 overbound by a mean 7% (0.9 eV). Removal energies haven't been checked against measurements, and aren't etch rates. They can jump by several eV between coverages, with how well the hole heals. Of about 1,600 whose remaining atoms another calculation also reached, a fifth were over 10% lower with the rest in its lowest known form. RPBE's removal energies can be far below the others'. In one test each on Si, TiN and HfO₂, relaxing the slabs in RPBE at its own volume raised them by 1, 5 and 19% (up to 0.65 eV), which closed under a fifth of that difference. A second search, twice as hard and from another seed, ended over 0.05 eV a cell above or below the first in 3 of 78 plain overlayers, and in 33 of 76 rebuilt layers. Those 33 differed by a median 3% of the mean reaction energy (0.04 eV), and four by over 10%. On the same structures and one k-point, VASP differed from our DFT code by a mean 0.7% in both 173 reaction energies (0.01 eV) and 100 removal energies (0.03 eV). Lower structures can still have been missed. A rebuilt layer's shift of levels depends on the structure that its search ended in, which all the methods share. In 76 such layers a second search moved it by a mean 22% (0.24 eV) in r²SCAN+rVV10, and by up to 2 eV, with a change of sign. It moved 78 plain overlayers' shifts by a mean 4%, and seven of those by 0.05 to 0.5 eV.", "lowest_structure_in_r²SCAN+rVV10": "Back bonds broken in the cell: 1. Added atoms that lie beneath a neighbour: 0. Atoms other than H, N, O, S and halogens that lie over 1.2 Å from the starting places that they best match: 1 C (up to 1.3 Å).", "reaction_energies_eV (negative is downhill)": [{"reaction": "1/2 H₂(g) → H(surface)", "mean_from_the_starting_surface": {"r²SCAN+rVV10": 0.7, "RPBE": 0.71, "rev-vdW-DF2": 0.67, "HSE06": 0.71}, "methods_on_its_sign": "they agree"}, {"reaction": "H(g) → H(surface)", "mean_from_the_starting_surface": {"r²SCAN+rVV10": -1.64, "RPBE": -1.58, "rev-vdW-DF2": -1.76, "HSE06": -1.56}, "methods_on_its_sign": "they agree"}], "taking_off_an_atom": {"about": "The energy to take one atom of the surface into the gas, alone or with ligands from within 5 Å. PET-MAD-S ranked up to 12 unlike atoms that have enough within that reach, mostly with only their own and the nearest others, and DFT relaxed what the easiest of those left behind. That had no further search, so each value is an upper bound on its reaction's energy in this cell. A lone atom was taken from a modified site. Bonds and moves are net changes, since a like atom can drop into the hole. Only these products were tried.", "from_this_surface": [{"leaves_as": "SiH₄(g)", "its_unpaired_electrons_in_r²SCAN+rVV10": 0, "energy_eV": {"r²SCAN+rVV10": 5.67, "RPBE": 4.76, "rev-vdW-DF2": 5.62, "HSE06": 5.6}, "methods_on_the_sign": "they agree", "bonds_cut": {"C–Si": 3, "Si–H": 2, "C–H": 1}, "net_bonds_gained_by_the_rest": {"C–Si": 1}, "its_ligands": "It had 1 of its 4 ligands, and took 3 from other atoms.", "atoms_tried": 3, "largest_move_of_the_rest_Å": 1.4}, {"leaves_as": "CH₄(g)", "its_unpaired_electrons_in_r²SCAN+rVV10": 0, "energy_eV": {"r²SCAN+rVV10": 3.34, "RPBE": 2.08, "rev-vdW-DF2": 2.94, "HSE06": 3.0}, "methods_on_the_sign": "they agree", "bonds_cut": {"C–Si": 3, "Si–H": 3}, "net_bonds_gained_by_the_rest": {"Si–Si": 3}, "its_ligands": "It had 1 of its 4 ligands, and took 3 from other atoms.", "atoms_tried": 5, "largest_move_of_the_rest_Å": 0.99}], "from_the_starting_surface": [{"leaves_as": "SiH(g)", "its_unpaired_electrons_in_r²SCAN+rVV10": 1, "energy_eV": {"r²SCAN+rVV10": 8.94, "RPBE": 7.86, "rev-vdW-DF2": 8.6, "HSE06": 8.72}, "methods_on_the_sign": "they agree", "bonds_cut": {"C–Si": 3, "Si–H": 2}, "net_bonds_gained_by_the_rest": {"C–H": 1}, "its_ligands": "It had 1 of its 1 ligand, but by the net change it left 1 of those behind, and took 1 from other atoms.", "atoms_tried": 1, "largest_move_of_the_rest_Å": 1.93}]}, "the_modified_layer": {"about": "All in r²SCAN+rVV10, as means over each group. For the surface's own atoms, two numbers are the values before and after the modification. Bonds are judged by distance. A back bond joins two of the starting surface's atoms, other than H and terminal groups, and counts as broken once it's 25% longer or another atom has gone into it. ICOHP (more negative for a stronger covalent bond, and not a bond energy) and the bond order ICOBI come from our DFT code's own, still provisional projection, and compare only between bonds of the same elements. Bader's charges are left out where their basins are in doubt. Löwdin's depend on the projection, and show only trends.", "added_atoms": [{"atoms": "1 H, bonded to 1 Si", "height_over_those_Å": 1.45, "Bader_charge_e": -0.73, "Löwdin_charge_e": -0.14, "H–Si": {"length_Å": 1.446, "ICOHP_eV": -6.71, "ICOBI": 0.81}}, {"atoms": "1 H, bonded to 1 C", "height_over_those_Å": 1.1, "Bader_charge_e": 0.03, "Löwdin_charge_e": 0.22, "H–C": {"length_Å": 1.101, "ICOHP_eV": -8.01, "ICOBI": 0.89}}], "lowest_and_highest_added_atom_over_the_starting_top_Å": [-2.74, 0.33], "mean_distance_to_the_nearest_like_added_atom_Å": {"H": 3.07}, "the_surface's_atoms": [{"atoms": "1 C, bonded to 1 H of the added atoms", "rise_Å": 1.34, "Bader_charge_e": [-2.89, -2.11], "change_of_Löwdin_charge_e": 0.11, "back_bonds_an_atom": {"before": 4.0, "kept": 3.0, "broken": 1.0}, "kept_back_bonds": {"to": "Si", "length_Å": [1.879, 1.931], "ICOHP_eV": [-7.02, -6.9], "ICOBI": [0.842, 0.859]}}, {"atoms": "1 Si, bonded to 1 H of the added atoms", "rise_Å": -0.19, "Bader_charge_e": [2.89, 2.88], "change_of_Löwdin_charge_e": -0.13, "back_bonds_an_atom": {"before": 4.0, "kept": 3.0, "broken": 1.0}, "kept_back_bonds": {"to": "C", "length_Å": [1.885, 1.86], "ICOHP_eV": [-7.13, -7.27], "ICOBI": [0.825, 0.85]}}], "broken_back_bonds_in_the_cell": 1}, "levels_eV": {"about": "The edges are the highest filled and lowest empty levels on the mesh, from the vacuum over the top face. The whole slab's are often states of its untreated back, so the upper half's take only levels with a third or more of their weight above about the starting slab's middle, and can jump by 1 eV or more as a level crosses that share. They are a thin slab's, which may be surface states, and aren't the bulk's ionisation energy or electron affinity.", "edges": {"r²SCAN+rVV10": {"before": {"whole_slab": [-6.13, -3.29], "upper_half": [-6.39, -3.29]}, "after": {"whole_slab": [-6.07, -3.28], "upper_half": [-6.35, -3.28]}}, "HSE06": {"before": {"whole_slab": [-6.5, -3.08], "upper_half": [-6.76, -3.08]}, "after": {"whole_slab": [-6.44, -3.07], "upper_half": [-6.73, -3.07]}}}, "rise_of_the_vacuum_level_over_the_held_atoms'_potential": {"r²SCAN+rVV10": -0.07, "RPBE": -0.07, "rev-vdW-DF2": -0.07, "HSE06": -0.06}}, "other_structures": {"others_that_r²SCAN+rVV10_relaxed_to_within_0.01_to_0.2_eV_a_cell": 0}, "structure": {"about": "Relaxed in r²SCAN+rVV10, in Cartesian Å, and without its 60 deepest atoms.", "cell": [[10.652, 0.0, 0.0], [-5.326, 9.225, 0.0], [0.0, 0.0, 30.0]], "added": ["H 4.44 1.54 13.09", "H 4.44 1.54 10.02"], "others": ["H 1.93 1.54 12.91", "H 0.36 8.59 12.91", "H 5.69 3.71 12.91", "H -2.66 7.70 12.78", "H 7.98 1.54 12.78", "H 2.67 4.60 12.78", "H 5.30 9.18 12.76", "H 5.30 6.19 12.76", "H -0.02 3.12 12.76", "H -2.61 4.61 12.76", "H -0.03 6.11 12.76", "H 2.72 7.69 12.76", "C 4.44 1.54 11.99", "Si 2.56 1.54 11.56", "Si 5.38 3.17 11.56", "Si 0.05 9.13 11.56", "Si -2.66 7.69 11.29", "Si 2.67 4.61 11.29", "Si 7.98 1.54 11.29", "Si 5.33 9.22 11.28", "Si 0.00 3.08 11.28", "Si -2.66 4.60 11.28", "Si -0.01 6.15 11.28", "Si 5.32 6.15 11.28", "Si 2.67 7.69 11.28", "C 1.81 0.02 10.68", "C -0.88 7.72 10.68", "C 1.81 3.05 10.68", "C 4.44 4.57 10.68", "C 7.07 0.01 10.68", "C 7.07 3.06 10.68", "C -0.89 1.54 10.67", "C 7.10 6.15 10.67", "C 1.78 6.15 10.67", "C -0.89 4.61 10.64", "C 4.44 7.69 10.64", "Si 1.79 0.01 8.78", "Si 1.79 3.06 8.78", "Si 7.08 3.07 8.78", "Si -0.88 7.70 8.78", "Si 4.44 4.59 8.78", "Si 7.08 0.00 8.78", "Si -3.55 6.15 8.78", "Si 9.76 1.54 8.78", "Si 1.78 6.15 8.78", "Si -0.89 4.61 8.76", "Si 4.44 7.69 8.76", "Si 4.44 1.54 8.58", "C -2.66 7.69 8.15", "C 2.67 4.61 8.15", "C 7.98 1.54 8.15", "C 7.98 4.61 8.14", "C 0.01 3.07 8.14", "C 0.01 0.00 8.14", "C 0.00 6.16 8.14", "C 2.66 7.69 8.14", "C 5.33 6.14 8.14", "C 2.64 1.54 8.09", "C 5.34 3.09 8.09", "C 0.01 9.21 8.09"]}, "run_times": ["r²SCAN+rVV10 relaxation of the starting surface in our DFT code, with other functionals' single points (120 atoms): 1,669 s on 16 vCPUs (Intel Xeon).", "r²SCAN+rVV10 relaxations of a gas in our DFT code, with other functionals' single points, 5 runs (1 to 5 atoms): 29 to 682 s each on 8 vCPUs (AMD EPYC).", "relaxations with the treatment undone, on the learned potential PET-MAD-S (1.6): 31 s on 16 vCPUs (Intel Xeon 6975P-C).", "r²SCAN+rVV10 relaxations of the surfaces that products leave behind, in our DFT code, with other functionals' single points, 3 runs (117 to 118 atoms): 731 to 1,566 s each on 16 vCPUs (AMD EPYC, Intel Xeon).", "HSE06 single points in our DFT code, from r²SCAN+rVV10's states, 2 runs (117 to 120 atoms): 1,717 to 1,767 s each on 32 vCPUs (Intel Xeon).", "HSE06 single points in our DFT code, from r²SCAN+rVV10's states (118 atoms): 40 s on one H100.", "basin hopping on the learned potentials PET-MAD-XS and PET-MAD-S (1.6), 3 runs (122 atoms): 1,192 to 1,792 s each on 16 vCPUs (AMD EPYC, Intel Xeon).", "r²SCAN+rVV10 relaxations of a coverage's candidates in our DFT code, with other functionals' single points (122 atoms): 529 s on 16 vCPUs (AMD EPYC).", "relaxations with a learned potential, and not DFT (122 atoms): 1 s on one shared H100."]}